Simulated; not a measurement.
{"formula": "GeTa2O6", "space_group": "Cc", "property": "point defect", "of": {"defect": "Ta vacancy", "site": ["Ta", "4a", 0.1637, 0.2474, 0.3718]}, "method": {"name": "r²SCAN supercell at one k-point, searched from several starting structures in PBEsol, corrected for its size, and set against HSE06's band edges", "program": "VASP 6.6.1, with our DFT code for the band edges and the permittivity, and pydefect 0.10.1 for the correction"}, "notes": ["The remaining notes are on the crystal's structure and ground state.", "The gap in r²SCAN is typically 20 to 30% too narrow, by our tests."], "caution": "Some of these results are doubtful; see the notes after them.", "structure": {"cell": {"a": 16.9, "b": 4.856, "c": 5.547, "beta": 90.03}, "sites": [["Ge", "4a", 0, 0.1912, 0], ["Ta", "4a", 0.1637, 0.2474, 0.3718], ["Ta", "4a", 0.3268, 0.2544, 0.0341], ["O", "4a", 0.0618, 0.0775, 0.2991], ["O", "4a", 0.1348, 0.4578, 0.6354], ["O", "4a", 0.2103, 0.0627, 0.0495], ["O", "4a", 0.2738, 0.436, 0.3448], ["O", "4a", 0.3502, 0.044, 0.7607], ["O", "4a", 0.4235, 0.4244, 0.0804]], "relaxed_in": "r²SCAN", "starting_structure": "a guess, made by putting other elements into another crystal's structure, and relaxing or resizing it with learned potentials"}, "values": {"host_band_gap_eV": 3.3, "stable_charges": null, "transition_levels": [{"charges": "+1/0", "above_valence_band_eV": 1.26, "below_conduction_band_eV": 2.04}, {"charges": "0/-1", "above_valence_band_eV": null, "below_conduction_band_eV": null}, {"charges": "-1/-3", "above_valence_band_eV": null, "below_conduction_band_eV": null}, {"charges": "-3/-5", "above_valence_band_eV": 2.23, "below_conduction_band_eV": 1.06}], "formation_energy_with_fermi_level_at_valence_band_top_eV": {"+1": 3.93, "0": 5.2, "-1": null, "-2": 8.17, "-3": 9.17, "-5": 13.64}, "formation_energy_with_fermi_level_in_mid_gap_eV": null, "growth_for_these_energies": {"favours_the_defect": "most", "chemical_potentials_from_elements_at_0_K_eV": {"Ta": -4.0}, "in_equilibrium_with": ["the phases into which the crystal would decompose, in its place", "elemental Ge", "solid GeO₂ from the Materials Project", "solid Ta₂O₅ (structure by analogy)"]}, "unpaired_electrons": {"+1": 0, "0": 1, "-1": 0, "-3": 0, "-5": 0}}, "ground_state": {"method": "r²SCAN", "program": "our DFT code", "energy_above_hull_meV_per_atom": 18, "magnetic_order": "none"}, "notes_on_the_results": {"notes": ["Charges from +1 to −5 were calculated, in a supercell of 72 atoms whose images lie 10.4 Å apart. There, at one mean-value k-point, away from Γ, VASP relaxed 72 defect structures with PBEsol, and then, with r²SCAN, the best at each charge that the defect held. A relaxation stops, often at its first step in the second functional, once it is predicted to gain under 4 meV more in the first or 8 meV in the second, and that gain is counted. One that runs out of steps may have up to 50 meV left. The size correction (after Kumagai and Oba) uses a static permittivity of 20 to 45 by axis. Of two sites it is on the one that is lowest at a charge of −5, by 0.01 eV in PBEsol. Its other charges were started only there, and on another site its levels may differ.", "Aligned by the mean electrostatic potential, HSE06's valence-band top lies 0.33 eV below r²SCAN's, and its conduction-band bottom 0.34 eV above r²SCAN's, whose gap is 2.63 eV with the supercell's settings. These values leave out spin–orbit coupling, which narrows the ground state's gap by 0.05 eV. Unless it is said below, a deep level stays put while those edges move, so its depth changes by that edge's shift.", "The level (−3/−5) takes more than one electron at once (negative U), and there the charge −4 lies 0.53 eV higher with its hole self-trapped (and its self-interaction taken out).", "At a charge of −5, its 6 nearest O (at first 1.85 to 2.15 Å away) move about 0.2 Å outwards. At a charge of −3, one Ge atom nearby moves 2.0 Å towards the site, and then has 4 O at 1.71 to 1.83 Å. At a charge of 0, with one unpaired electron and 48% of the atoms' spin on one Ge, one Ge atom nearby moves 1.8 Å, and then has 4 O at 1.72 to 1.80 Å. At a charge of +1, one Ge atom nearby moves 1.9 Å, and then has 4 O at 1.76 to 1.81 Å.", "At a charge of −1 it or the atoms near it can rearrange, but the best such structure that was found misses being stable by 0.31 eV where it comes nearest: one O atom nearby moves 1.3 Å away from the site, and then has 1 Ge at 1.77 Å and 1 Ta at 2.02 Å, while 2 other O atoms move 0.7 to 1.1 Å.", "These energies put the crystal 18 meV per atom above its competing phases of other formulas, which is within the functional's error, so it is taken as level with them, which narrows the chemical potentials' range or fixes them.", "The following capture's numbers are only for information, and aren't settled, since the energy of one of its two charges isn't. At a charge of 0 the defect can capture an electron from the conduction-band bottom, which frees 1.67 eV. The atoms then rearrange, by 21.0 amu^½ Å in mass-weighted distance, and give 0.61 eV to phonons, so the emission peaks at 1.06 eV. Of that relaxation, 0.34 eV is the correction for the cell's size, mostly for the ions' polarisation beyond it. The motion and its forces are only those within the cell. An atom moves by 1.5 Å or more, so that distance is too long if a like site lies nearer. By the forces that set off that motion, the phonons' mean energy is 114 meV, and so the Huang–Rhys factor is 5.3. That makes the band 0.62 eV wide at half its height in the cold, and 0.63 eV at 300 K. The two states' parabolas cross 0.46 eV up, which is the classical barrier to capture without light. Any error in HSE06's gap passes into these energies. This capture is at the level (0/−1), 1.63 eV above the valence-band top and 1.67 eV below the conduction-band bottom. That isn't among the levels above, since the state at a charge of −1 misses being stable by 0.31 eV where it comes nearest. In that state, one O atom nearby moves 1.3 Å away from the site, and then has 1 Ge at 1.77 Å and 1 Ta at 2.02 Å, while 2 other O atoms move 0.7 to 1.1 Å.", "At a charge of −3 or above, the vacancy's holes can bond the anions around it in many ways. So further starting structures brought those anions together, or moved one towards the empty site. The most promising new structures, if any, were also relaxed in r²SCAN, and count where it finds them clearly lower. A still lower one isn't ruled out. At a charge of −5 the correction for the cell's size is 2.5 eV. It takes the charge as a point, and hasn't been tested here at so high a charge, so what rests on that state is less sure than usual.", "The closed shell at a charge of −1 came out unstable beside a stable open one, from whose structure it wasn't started. So a lower form or spin of it may have been missed, and its energy and levels aren't settled. That charge may be the lowest in mid-gap, so the energy there isn't settled. With the Fermi level at the valence-band top, Ge on Ta's site and a distant vacancy of Ge together cost 1.4 eV less, so there this vacancy may turn into such a pair.", "These numbers aren't settled, and are only for information. The charges that came out stable are +1, 0, −3 and −5. With the Fermi level at the valence-band top, the formation energy came out at 6.83 eV at a charge of −1. Counted from the valence-band top, the runs put the level (0/−3) at 1.32 eV. In mid-gap the formation energy came out at 4.22 eV.", "With the Fermi level at the valence-band top, the formation energy is 11.94 eV at a charge of −4. By these runs that charge is never stable.", "O₂ is taken as no richer than at 1000 K and 1 bar, and all else is at 0 K. With the Fermi level less than 0.57 eV below the conduction-band bottom its energy is below zero, so it would form until it had pushed the Fermi level back.", "The size correction reaches 2.5 eV, so the energy at a charge of −5 is less sure. Only the nearest neighbours are listed, so longer bonds may be left out. In such a compound of Ta, HSE06's gap may be too wide as well as too narrow, and the levels' depths err with it. The edges' error also passes into the formation energies of charged states, and of those with a shallow or localised carrier."], "on_the_method": {"known_error": "This sort of defect wasn't checked systematically, but donors' levels deeper than 0.1 eV were 0.4 eV from measured ones on average, and anion vacancies' 0.6 eV; formation energies were 0.5 eV off for Schottky and Frenkel pairs, nearly all in halides, and a like calculation of neutral oxygen vacancies was 0.8 eV off."}}, "run_times": {"this_property": ["Our DFT code, r²SCAN single point (18 atoms, 36 k-points): 17 s on 4 vCPUs (Intel Xeon).", "Our DFT code, HSE06 single point with band energies (18 atoms, 36 k-points, bands at 3 k-points): 93 s on 16 vCPUs (Intel Xeon).", "Our DFT code, r²SCAN single point with band energies (18 atoms, 100 k-points, bands at 4 k-points): 64 s on 4 vCPUs (Intel Xeon).", "Our DFT code, r²SCAN DFPT Γ-point phonons, permittivity and Born charges with their ground state (18 atoms, 72 k-points, further k-points of its own for the field's response): 71 s on 16 vCPUs (AMD EPYC).", "pydefect, finite-size charge corrections, 83 runs: 2 to 3 s each on 4 vCPUs, summing to 3.0 min.", "Its runs, timed or not, include those on the perfect crystal, and any on an element, but not those behind its hull of competing phases."]}}